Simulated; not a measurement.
{"formula": "SrCa5Zn4", "space_group": "P4/mmm", "property": "orbital make-up of the electronic states", "method": {"name": "r²SCAN, with Löwdin's projections of the states", "program": "our DFT code", "known_error": "In our tests on 61 crystals, our DFT code and VASP agreed within 0.05 eV on a centre and 1 point on a share nine times in ten, but another choice of orbitals often changes a share by 10 to 60% of itself, and typically moves a centre by 0.1 eV, or by 0.3 for an early metal's d and 0.7 for a metal's p."}, "notes": ["Our DFT code projects the states on free atoms' orbitals, made orthogonal by Löwdin's method, and our own script averages over energy, so counts and shares are approximate.", "A shell's centre is the mean energy of the middle 80% of its filled states, over all its element's atoms, and its marks are the means around their 10% and 90% points. Its count includes its share of the bonds, so a formally empty shell has one too.", "In our tests against measurement (in arXiv:1505.05245 and arXiv:2007.11150), r²SCAN put the d states of Zn and Cd 1.6 to 3.2 eV too high.", "Energies are from the Fermi level, and states are counted down to −17 eV. A shell may have gaps between its marks, so its centre is a mean and needn't be a level. Weight in a distant band can pull a mark far out, and the centre too.", "Densities of states are of both spins, and are converged to about 5%, except beside narrow peaks and in dips. Those at the Fermi level are averaged over about 0.1 eV, so beside a steep edge they take in its tail.", "The empty d shells of Sr and Ca are projected on for the shares, and not for the counts.", "The d shells of Sr and Ca are wide enough to take in part of the neighbours' states, so their weight at the Fermi level can be too high."], "caution": "Some of these results are doubtful; see the notes after them.", "structure": {"cell": {"a": 3.715, "c": 20.902}, "sites": [["Sr", "1a", 0, 0, 0], ["Ca", "1d", 0.5, 0.5, 0.5], ["Ca", "2h", 0.5, 0.5, 0.1567], ["Ca", "2h", 0.5, 0.5, 0.3278], ["Zn", "2g", 0, 0, 0.2403], ["Zn", "2g", 0, 0, 0.4141]], "relaxed_in": "r²SCAN", "starting_structure": "a calculated one from the Alexandria database"}, "values": {"filled_shells": {"Zn 3d": {"electrons_per_atom": 10.0, "centre_eV": -7.15, "lower_mark_eV": -7.2, "upper_mark_eV": -7.1}}, "states_at_the_fermi_level_per_eV_per_atom": 0.75, "mean_states_per_eV_per_atom_in_ranges_from_the_fermi_level": {"−1.5 to 0 eV": 0.62, "−0.3 to 0 eV": 0.77, "0 to 0.3 eV": 0.71, "0 to 1.5 eV": 0.67}, "shares_at_the_fermi_level_percent": {"Ca 3d": 42, "Sr 4d": 17, "the rest": 41}, "states_at_the_fermi_level_per_eV_per_atom_of_its_element": {"Sr 4d": 1.25, "Ca 3d": 0.63, "Zn 3d": 0.005}}, "ground_state": {"method": "r²SCAN", "program": "our DFT code", "energy_above_hull_meV_per_atom": 30, "magnetic_order": "none"}, "notes_on_the_results": {"notes": ["Within 1.5 eV of the Fermi level the density of states, per eV and atom and averaged over about 0.1 eV, is highest (0.83) at −0.30 eV. Within 1.5 eV of the Fermi level it is lowest (0.36) at −1.25 eV.", "The rest of the states lies in shells that aren't named, such as most elements' outer s, or in no orbital, as between the atoms. At the Fermi level it is so large that the named shells are a poor description. Most metals' empty p shells aren't projected on, so their neighbours' counts and shares take in part of that weight."]}, "run_times": {"this_property": ["Our DFT code, r²SCAN single point with density of states, 2 runs (10 atoms, 300 k-points, 1,296-point k-mesh for the density of states): 24 to 25 s each on 16 vCPUs (AMD EPYC).", "Of these, the runs added for the analysis of the shells (methods run: r²SCAN) used 6.4 vCPU-minutes.", "Of these, the runs added for the analysis of the Fermi level (methods run: r²SCAN) used 6.7 vCPU-minutes.", "A calculation may also rest on runs that weren't added for it."]}}